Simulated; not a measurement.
{"formula": "MnWF6", "space_group": "R-3", "property": "surface energy and band edges", "of": {"face": "(1 0 -1 4)", "termination": "F, with F at 0.73 Å beneath it as cut"}, "method": {"name": "r²SCAN+U (U = 1.7 eV on Mn and 3 eV on W) on a slab", "program": "dft"}, "notes": ["Those differ slightly, which adds to the error of any difference between the runs, and can by itself fail a check.", "The cut isn't flat, but goes round some atoms.", "The cut breaks 9.9 Mn–F (2.11 Å) bonds per nm², for the two new faces together.", "In the slab, the orbitals that have a U started from the crystal's own filling. The free atoms were slightly shaken. The outer ions' other fillings weren't searched, and one may lie lower.", "The slab is bare and stoichiometric. A learned potential (PET-OMat) chose its cut and starting positions, from which r²SCAN+U relaxed it.", "The values leave out spin–orbit coupling.", "The remaining notes are on the crystal's structure and ground state.", "The gap in r²SCAN+U may be too narrow, but a U on Mo or W can also open a gap in a crystal that is really a metal.", "The magnetic orders were compared without spin–orbit coupling, which is strong on W, and can change which is lowest.", "r²SCAN+U can choose the wrong magnetic order, or give one to a crystal that really has none."], "caution": "Some of these results are doubtful; see the notes after them.", "structure": {"cell": {"a": 5.205, "c": 14.66}, "sites": [["Mn", "3a", 0, 0, 0], ["W", "3b", 0, 0, 0.5], ["F", "18f", 0.0149, 0.38, 0.248]], "relaxed_in": "r²SCAN+U (U = 1.7 eV on Mn and 3 eV on W)", "starting_structure": "a calculated one from the Alexandria database", "slab": {"atoms": 32, "thickness_A": 11.4, "surface_cell": {"a": 5.2, "b": 7.75, "gamma": 90.0}}}, "values": {"surface_energy_J_per_m2": null, "ionisation_energy_eV": null, "electron_affinity_eV": null}, "ground_state": {"method": "r²SCAN+U", "program": "dft", "energy_above_hull_meV_per_atom": 0, "magnetic_order": "ferrimagnetic"}, "notes_on_the_results": {"notes": ["The slab, or the cell that it's set against, may not have kept the crystal's state of spins and orbitals. So its figures are unreliable, and none is given as a value."], "on_the_method": {"known_error": "None applies, since it gives no value."}}, "run_times": {"this_property": ["The learned potential PET-OMat, first guess at the structure, which DFT may not use (8 atoms): 13 s on 4 vCPUs (AMD EPYC).", "The learned potential PET-OMat, screening and relaxations of candidate slabs, 3 runs (at most 96 atoms): from 1.7 min (1 face) to 11 min (14 faces) on 16 vCPUs (AMD EPYC), summing to 15 min.", "r²SCAN+U relaxation in a fixed cell, 7 runs (spin-polarised): from 16 s (8 atoms, 112 k-points, 5 steps) to 2.4 min (32 atoms, 12 k-points, cell with vacuum, 11 steps) on 16 vCPUs (AMD EPYC), summing to 7.7 min.", "r²SCAN+U single point, 3 runs (8 atoms, spin-polarised): from 14 s (112 k-points) to 17 s (120 k-points) on 4 vCPUs (AMD EPYC), summing to 46 s.", "r²SCAN+U single point, 5 runs (spin-polarised, cell with vacuum): from 12 s (24 atoms, 9 k-points) to 47 s (40 atoms, 16 k-points) on 16 vCPUs (AMD EPYC), summing to 2.1 min.", "r²SCAN+U single point with band energies (40 atoms, 16 k-points, bands at 38 k-points, spin-polarised, cell with vacuum): 1.9 min on 16 vCPUs (AMD EPYC).", "r²SCAN+U single point with band energies (8 atoms, 4×4×4 k-mesh, bands at 1 k-point, spin-polarised): 7 s on 4 vCPUs (AMD EPYC).", "HSE06 single point (8 atoms, 4×4×4 k-mesh, spin-polarised): 12 s on 16 vCPUs (AMD EPYC).", "PBEsol+U single point, 2 runs (8 atoms, 25 k-points, spin-polarised): 4 to 5 s each on 4 vCPUs (AMD EPYC).", "PBEsol+U search for the lowest filling of the orbitals (8 atoms, 25 k-points, spin-polarised, light settings): 7 s on 4 vCPUs (AMD EPYC).", "HSE06 single point, 2 runs (spin-polarised): 27 s (8 atoms, 4×4×4 k-mesh) and 29 min (24 atoms, 9 k-points, cell with vacuum) on 16 vCPUs (AMD EPYC).", "Together these used 15 vCPU-hours.", "These runs were for 3 cuts of its faces together."]}}